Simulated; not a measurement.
{"formula": "CaAgSn2", "space_group": "P4/mmm", "property": "Bader charges", "method": {"name": "r²SCAN, with Bader's analysis of the density", "program": "our DFT code", "known_error": "In our tests on over 100 crystals, our DFT code's and VASP's mean charges of an element differed by 0.01 e in the median, and by about 0.3 e at most, in perchlorates, where our DFT code's match a calculation with all the electrons."}, "notes": ["A Bader charge is not an oxidation state: in a salt it's usually smaller, and in an alloy it also counts how the atoms share the space.", "Our own script averages the atoms' charges, and gives any maximum of the density on a bond between two like atoms of a non-metal or metalloid to those atoms.", "Electrons between the atoms, as in an electride, count as an atom's unless the density has a maximum there.", "The values leave out spin–orbit coupling.", "The remaining notes are on the crystal's structure and ground state.", "r²SCAN puts grey tin, the reference for Sn, about 0.1 eV per atom too far below white tin, the metal (against the real difference in Mehl et al., arXiv:2010.07168). So a metal's formation energy can be about 0.1 eV too high for each Sn atom, as our fit to measured intermetallics also finds, with a wide scatter. That changes its energy above the hull only where elemental Sn is a competing phase."], "caution": "The crystal's structure or ground state is in some doubt; see the notes after the results.", "structure": {"cell": {"a": 4.612, "c": 4.528}, "sites": [["Ca", "1a", 0, 0, 0], ["Ag", "1c", 0.5, 0.5, 0], ["Sn", "2e", 0, 0.5, 0.5]], "relaxed_in": "r²SCAN", "starting_structure": "a calculated one from the Alexandria database"}, "values": {"mean_charges_e": {"Ca": 1.32, "Ag": -0.39, "Sn": -0.46}, "mean_basin_volumes_Å3": {"Ca": 13.7, "Ag": 23.9, "Sn": 29.4}}, "ground_state": {"method": "r²SCAN", "program": "our DFT code", "energy_above_hull_meV_per_atom": 114, "magnetic_order": "none"}, "notes_on_the_results": {"notes": ["The remaining notes are on the crystal's structure and ground state.", "Another structure of this formula, one from Alexandria in space group I4/mmm, lies 37 meV per atom below the crystal."]}, "run_times": {"this_property": ["Our DFT code, r²SCAN single point with Bader charges (4 atoms, 2,178 k-points): 47 s on 4 vCPUs (Intel Xeon)."]}}